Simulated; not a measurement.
{"formula": "ZrVO4", "space_group": "I4_1/a", "property": "magnetic ordering temperature, exchange couplings and magnons", "method": {"name": "r²SCAN+U (U = 1 eV on V) fit to collinear orders' energies, with a classical Monte Carlo", "program": "The DFT code and UppASD 6.0.2", "known_error": "On oxides and fluorides with a U it was mostly too low, and came within a quarter of the measured ordering temperature for 7 of 9 in our first test but only 1 of 11 in a second, where it gave 0.1 to 2 times the measured one, and it was far too high for a ferromagnetic iodide."}, "notes": ["These values belong to the calculated collinear order, which may well not be the real one, and another order would have others.", "The couplings are from the energies of collinear orders, with the relaxed crystal held. 12 runs were made, in cells of up to 24 atoms. The k-meshes have 72 to 144 points.", "The Curie–Weiss temperature is much rougher than an ordering temperature, and can have the wrong sign where couplings compete.", "A coupling's neighbours are the number of such pairs that an atom of its first site has, on average.", "With the same couplings, quantum spins S would have mean-field and Curie–Weiss temperatures (S + 1)/S times as large as these classical ones.", "With a U the couplings and magnons may still be too strong. Classical spins order too low, which can hide that in the temperature.", "The remaining notes are on the crystal's structure and ground state.", "r²SCAN+U can choose the wrong magnetic order, or give one to a crystal that really has none.", "A U can give moments to a compound with one d electron that really has none, as it does the metal SrVO₃, and VO₂, whose ions really pair."], "caution": "Some of these results are doubtful; see the notes after them.", "values": {"curie_temperature_K": null, "mean_field_temperature_K": 21, "curie_weiss_temperature_K": 21, "model_keeps_the_order": null, "magnon_bandwidth_meV": null, "mean_spins_with_what_they_induce_μB": {"V": 1.0}, "chief_couplings": [{"pair": "V–V", "distance_Å": 3.61, "neighbours": 4, "J_meV": 1.51}, {"pair": "V–V", "distance_Å": 4.93, "neighbours": 4, "J_meV": -0.07}, {"pair": "V–V", "distance_Å": 6.11, "neighbours": 4, "J_meV": 0.12}, {"pair": "V–V", "distance_Å": 6.32, "neighbours": 8, "J_meV": 0.03}, {"pair": "V–V", "distance_Å": 6.97, "neighbours": 4, "J_meV": -0.27}]}, "structure": {"origin_choice": 2, "cell": {"a": 4.93, "c": 10.532}, "sites": [["Zr", "4a", 0, 0.25, 0.125], ["V", "4b", 0, 0.25, 0.625], ["O", "16f", 0.1773, 0.0194, 0.2927]], "relaxed_in": "r²SCAN+U (U = 1 eV on V)", "starting_structure": "a calculated one from the Alexandria database"}, "ground_state": {"method": "r²SCAN+U", "program": "dft", "energy_above_hull_meV_per_atom": 29, "magnetic_order": "ferromagnetic", "kind_of_order_is_decided_in_this_method": false}, "notes_on_the_results": {"notes": ["They are fitted to E = −Σ J e·e over pairs of unit vectors, so a positive J favours parallel spins. There are 5 couplings, out to 7.0 Å, which take in those of longer bonds. The fit has no separate term for one bond within that reach. The fit misses the energies by 0.01 meV per spin, where those energies span 6.5 meV per spin.", "All of one atom's couplings add up to: V +5.41 meV.", "Cooled in UppASD, the model ends in a spiral with a period of about 34 Å, 0.01 meV per spin below this order. That gain is 0.2% of the cooled state's energy. In that state the V–V pairs at 3.61 Å that are parallel in this order have a mean cosine of +0.95, and the V–V pairs at 6.97 Å that are parallel in this order have a mean cosine of +0.62. The gain is under twice what the fit misses its own energies by, so it doesn't show which state is really lower.", "In a classical Monte Carlo (UppASD) the cooled state orders at 9.3 K, against 21 K in mean field. Since that state isn't the collinear order that was calculated, only the mean-field figure, which is nearly the same for both, is given as a value.", "The remaining notes are on the crystal's structure and ground state.", "Another structure of this formula, one from Alexandria in space group P2/c, lies 23 meV per atom below the crystal.", "The magnetic order is undecided, since the lowest states are too close to rank with confidence.", "The gap depends on the order: in r²SCAN+U and on the same k-points, another state, with opposed spins and no net moment, has a gap that is 0.26 eV wider."]}, "run_times": {"this_property": ["r²SCAN+U single point, 4 runs (spin-polarised): from 15 s (12 atoms, 144 k-points) to 52 s (24 atoms, 72 k-points) on 4 vCPUs (AMD EPYC), summing to 2.0 min.", "r²SCAN+U single point, 8 runs (24 atoms, spin-polarised): from 12 s (72 k-points) to 36 s (90 k-points) on 16 vCPUs (AMD EPYC), summing to 3.2 min.", "UppASD, classical Heisenberg Monte Carlo temperature scan with the model's ground state and spin waves (2 spins and 24 couplings per cell, supercells of some thousands of spins): 32 s on 16 vCPUs (Intel Xeon).", "Together these used 69 vCPU-minutes."]}}